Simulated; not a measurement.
{"material": "amorphous Y₀.₇Si₀.₃O₁.₆₅ on GaN", "family": "amorphous insulators on GaN and silicon carbide", "design": {"channel": "GaN", "host": "Y", "guest": "Si", "share": 0.3, "nitrogen": 0}, "what": "one periodic stack of amorphous Y₀.₇Si₀.₃O₁.₆₅ and GaN(0001), with two interfaces", "formula": "Ga120Y28H18N120O75Si12", "method": "Quenched from the melt with the learned potential PET-MAD, and partly relaxed in r²SCAN with the channel's inner planes held. The barriers use this stack's line-up, HSE06 edges for the channel, and dielectric-dependent PBE0 edges for the vibrating glass. The channel is two mirrored halves, whose backs are capped with hydrogen and face each other across a gap.", "check_against_measurements": {"summary": "Barriers for holes were compared with 18 photoemission values from three groups, mostly of simple oxides on GaN. A change of insulator within one group's values was 0.63 eV off, against 1.03 eV for predicting no change, but among the metal oxides alone it was hardly better than predicting no change. Barriers for electrons failed the same check (1.6 eV off, no better than no change), and oxynitrides, the interface's own dipole and the other properties are unchecked.", "properties": {"barrier for holes": {"bar": "missed, with an error in a change of 0.63 eV, where 0.5 was allowed and predicting no change gives 1.03", "least_change_taken_as_resolved": "0.65 eV"}}, "failed": {"barrier for electrons": "an error in a change of 1.63 eV, against a bar of 0.50 and 1.60 for predicting no change"}}, "known_limit": "Against 12 measured cases on GaN and SiC, ten of this method's conduction edges were within about 0.8 eV, as often high as low. MgO's was about 3 eV too low, and that of an oxide of Al and Ti 1.5 eV too high. So a change in the barrier for electrons between insulators was no better than predicting none.", "caveats": ["By our own rule, a cell is partly crystallised if its cations' strongest Bragg peak is over half a perfect crystal's. Glassy ones have 0.15 to 0.4 of it, and some lie between.", "The hybrid's gaps of these glasses can miss those of real films by about 2 eV either way. Silica's is 9.9 eV against a measured 8.9 (Afanas'ev and Stesmans, 2000), and MgO's barriers on GaN are 2.3 eV for holes and 0.1 for electrons, against a measured 1.2 and 2.8 (Supardan and colleagues, 2019)."], "quench_ps": 13.8, "partly_crystallised": false, "strongest_bragg_peak_of_the_cations": 0.259, "barriers_ev": {"electrons": 2.06, "holes": 1.337}, "r2scan_gap_at_one_k_point_ev": 1.616, "largest_force_left_ev_angstrom": 0.086, "structure_from_learned_potential": {"lattice_angstrom": [[9.567, 5.524, 0.0], [-9.567, 5.524, 0.0], [0.0, 0.0, 45.826]], "sites_fractional": [["Ga", 0.0038, 0.5084, 0.6152], ["Ga", 0.1658, 0.8344, 0.6073], ["Ga", 0.9943, 0.0024, 0.6123], ["Ga", 0.1602, 0.3314, 0.6175], ["Ga", 0.3338, 0.6671, 0.6138], ["Ga", 0.332, 0.1698, 0.6123], ["Ga", 0.4966, 0.5013, 0.6157], ["Ga", 0.6663, 0.8395, 0.6127], ["Ga", 0.4978, 0.0013, 0.6077], ["Ga", 0.6675, 0.3346, 0.6151], ["Ga", 0.8331, 0.6706, 0.6113], ["Ga", 0.8345, 0.1723, 0.6107], ["N", 0.1683, 0.6657, 0.5976], ["N", 0.3339, 0.0059, 0.5965], ["N", 0.1642, 0.1693, 0.5991], ["N", 0.3281, 0.4968, 0.6003], ["N", 0.4984, 0.8322, 0.5977], ["N", 0.5021, 0.3376, 0.5999], ["N", 0.6622, 0.6698, 0.5998], ["N", 0.8298, 0.0029, 0.5978], ["N", 0.6678, 0.1714, 0.5973], ["N", 0.8337, 0.5017, 0.5997], ["N", 0.9974, 0.8375, 0.5969], ["N", 0.0009, 0.3392, 0.5999], ["Ga", 0.1669, 0.6649, 0.5555], ["Ga", 0.3335, 0.0017, 0.5544], ["Ga", 0.1664, 0.1678, 0.5565], ["Ga", 0.3322, 0.4986, 0.5573], ["Ga", 0.4995, 0.8318, 0.5553], ["Ga", 0.501, 0.3345, 0.5568], ["Ga", 0.6651, 0.6665, 0.5565], ["Ga", 0.8328, 1.0, 0.5554], ["Ga", 0.6678, 0.1687, 0.5552], ["Ga", 0.8337, 0.4996, 0.5566], ["Ga", 0.9989, 0.8341, 0.5549], ["Ga", 0.0017, 0.3351, 0.5567], ["N", 0.0, 0.5, 0.5416], ["N", 0.1667, 0.8333, 0.5416], ["N", 0.0, 0.0, 0.5416], ["N", 0.1667, 0.3333, 0.5416], ["N", 0.3333, 0.6667, 0.5416], ["N", 0.3333, 0.1667, 0.5416], ["N", 0.5, 0.5, 0.5416], ["N", 0.6667, 0.8333, 0.5416], ["N", 0.5, 0.0, 0.5416], ["N", 0.6667, 0.3333, 0.5416], ["N", 0.8333, 0.6667, 0.5416], ["N", 0.8333, 0.1667, 0.5416], ["Ga", 0.0, 0.5, 0.4989], ["Ga", 0.1667, 0.8333, 0.4989], ["Ga", 0.0, 0.0, 0.4989], ["Ga", 0.1667, 0.3333, 0.4989], ["Ga", 0.3333, 0.6667, 0.4989], ["Ga", 0.3333, 0.1667, 0.4989], ["Ga", 0.5, 0.5, 0.4989], ["Ga", 0.6667, 0.8333, 0.4989], ["Ga", 0.5, 0.0, 0.4989], ["Ga", 0.6667, 0.3333, 0.4989], ["Ga", 0.8333, 0.6667, 0.4989], ["Ga", 0.8333, 0.1667, 0.4989], ["N", 0.1667, 0.6667, 0.4849], ["N", 0.3333, 1.0, 0.4849], ["N", 0.1667, 0.1667, 0.4849], ["N", 0.3333, 0.5, 0.4849], ["N", 0.5, 0.8333, 0.4849], ["N", 0.5, 0.3333, 0.4849], ["N", 0.6667, 0.6667, 0.4849], ["N", 0.8333, 1.0, 0.4849], ["N", 0.6667, 0.1667, 0.4849], ["N", 0.8333, 0.5, 0.4849], ["N", 0.0, 0.8333, 0.4849], ["N", 1.0, 0.3333, 0.4849], ["Ga", 0.1667, 0.6667, 0.4422], ["Ga", 0.3333, 1.0, 0.4422], ["Ga", 0.1667, 0.1667, 0.4422], ["Ga", 0.3333, 0.5, 0.4422], ["Ga", 0.5, 0.8333, 0.4422], ["Ga", 0.5, 0.3333, 0.4422], ["Ga", 0.6667, 0.6667, 0.4422], ["Ga", 0.8333, 1.0, 0.4422], ["Ga", 0.6667, 0.1667, 0.4422], ["Ga", 0.8333, 0.5, 0.4422], ["Ga", 0.0, 0.8333, 0.4422], ["Ga", 1.0, 0.3333, 0.4422], ["N", 0.0, 0.5, 0.4283], ["N", 0.1667, 0.8333, 0.4283], ["N", 0.0, 0.0, 0.4283], ["N", 0.1667, 0.3333, 0.4283], ["N", 0.3333, 0.6667, 0.4283], ["N", 0.3333, 0.1667, 0.4283], ["N", 0.5, 0.5, 0.4283], ["N", 0.6667, 0.8333, 0.4283], ["N", 0.5, 0.0, 0.4283], ["N", 0.6667, 0.3333, 0.4283], ["N", 0.8333, 0.6667, 0.4283], ["N", 0.8333, 0.1667, 0.4283], ["Ga", 0.0, 0.5, 0.3856], ["Ga", 0.1667, 0.8333, 0.3856], ["Ga", 0.0, 0.0, 0.3856], ["Ga", 0.1667, 0.3333, 0.3856], ["Ga", 0.3333, 0.6667, 0.3856], ["Ga", 0.3333, 0.1667, 0.3856], ["Ga", 0.5, 0.5, 0.3856], ["Ga", 0.6667, 0.8333, 0.3856], ["Ga", 0.5, 0.0, 0.3856], ["Ga", 0.6667, 0.3333, 0.3856], ["Ga", 0.8333, 0.6667, 0.3856], ["Ga", 0.8333, 0.1667, 0.3856], ["N", 0.1667, 0.6667, 0.3716], ["N", 0.3333, 1.0, 0.3716], ["N", 0.1667, 0.1667, 0.3716], ["N", 0.3333, 0.5, 0.3716], ["N", 0.5, 0.8333, 0.3716], ["N", 0.5, 0.3333, 0.3716], ["N", 0.6667, 0.6667, 0.3716], ["N", 0.8333, 1.0, 0.3716], ["N", 0.6667, 0.1667, 0.3716], ["N", 0.8333, 0.5, 0.3716], ["N", 0.0, 0.8333, 0.3716], ["N", 1.0, 0.3333, 0.3716], ["H", 0.3333, 1.0, 0.3493], ["H", 0.1667, 0.1667, 0.3493], ["H", 0.3333, 0.5, 0.3493], ["H", 0.5, 0.8333, 0.3493], ["H", 0.6667, 0.6667, 0.3493], ["H", 0.6667, 0.1667, 0.3493], ["H", 0.8333, 0.5, 0.3493], ["H", 0.0, 0.8333, 0.3493], ["H", 1.0, 0.3333, 0.3493], ["Ga", 0.9985, 0.496, 0.0023], ["Ga", 0.1703, 0.8354, 0.0013], ["Ga", 0.0023, 0.9998, 0.0003], ["Ga", 0.167, 0.3355, 0.9975], ["Ga", 0.3354, 0.6691, 0.9981], ["Ga", 0.3346, 0.1684, 0.0009], ["Ga", 0.4992, 0.4984, 0.9976], ["Ga", 0.6692, 0.8312, 0.0031], ["Ga", 0.5066, 0.9987, 0.0034], ["Ga", 0.6639, 0.331, 0.0013], ["Ga", 0.8365, 0.6591, 0.9997], ["Ga", 0.8363, 0.1668, 0.0019], ["N", 0.1669, 0.6662, 0.0133], ["N", 0.3389, 0.0023, 0.0147], ["N", 0.1679, 0.1697, 0.0137], ["N", 0.3341, 0.5013, 0.0127], ["N", 0.5006, 0.8288, 0.0156], ["N", 0.4989, 0.3339, 0.0139], ["N", 0.6698, 0.6624, 0.0129], ["N", 0.8374, 1.0, 0.0151], ["N", 0.6703, 0.1687, 0.0151], ["N", 0.8316, 0.4961, 0.0156], ["N", 0.9993, 0.8293, 0.0136], ["N", 0.0023, 0.3313, 0.0147], ["Ga", 0.1674, 0.6667, 0.0564], ["Ga", 0.3341, 0.0008, 0.0572], ["Ga", 0.1668, 0.168, 0.0563], ["Ga", 0.3334, 0.5001, 0.0555], ["Ga", 0.4992, 0.8317, 0.0575], ["Ga", 0.4997, 0.3339, 0.0566], ["Ga", 0.6668, 0.6649, 0.0562], ["Ga", 0.8345, 0.0003, 0.0573], ["Ga", 0.6676, 0.1676, 0.0574], ["Ga", 0.8331, 0.4998, 0.0574], ["Ga", 0.9994, 0.8325, 0.0565], ["Ga", 0.0011, 0.3329, 0.0569], ["N", 0.0, 0.5, 0.0706], ["N", 0.1667, 0.8333, 0.0706], ["N", 0.0, 0.0, 0.0706], ["N", 0.1667, 0.3333, 0.0706], ["N", 0.3333, 0.6667, 0.0706], ["N", 0.3333, 0.1667, 0.0706], ["N", 0.5, 0.5, 0.0706], ["N", 0.6667, 0.8333, 0.0706], ["N", 0.5, 0.0, 0.0706], ["N", 0.6667, 0.3333, 0.0706], ["N", 0.8333, 0.6667, 0.0706], ["N", 0.8333, 0.1667, 0.0706], ["Ga", 0.0, 0.5, 0.1133], ["Ga", 0.1667, 0.8333, 0.1133], ["Ga", 0.0, 0.0, 0.1133], ["Ga", 0.1667, 0.3333, 0.1133], ["Ga", 0.3333, 0.6667, 0.1133], ["Ga", 0.3333, 0.1667, 0.1133], ["Ga", 0.5, 0.5, 0.1133], ["Ga", 0.6667, 0.8333, 0.1133], ["Ga", 0.5, 0.0, 0.1133], ["Ga", 0.6667, 0.3333, 0.1133], ["Ga", 0.8333, 0.6667, 0.1133], ["Ga", 0.8333, 0.1667, 0.1133], ["N", 0.1667, 0.6667, 0.1273], ["N", 0.3333, 1.0, 0.1273], ["N", 0.1667, 0.1667, 0.1273], ["N", 0.3333, 0.5, 0.1273], ["N", 0.5, 0.8333, 0.1273], ["N", 0.5, 0.3333, 0.1273], ["N", 0.6667, 0.6667, 0.1273], ["N", 0.8333, 1.0, 0.1273], ["N", 0.6667, 0.1667, 0.1273], ["N", 0.8333, 0.5, 0.1273], ["N", 0.0, 0.8333, 0.1273], ["N", 1.0, 0.3333, 0.1273], ["Ga", 0.1667, 0.6667, 0.17], ["Ga", 0.3333, 1.0, 0.17], ["Ga", 0.1667, 0.1667, 0.17], ["Ga", 0.3333, 0.5, 0.17], ["Ga", 0.5, 0.8333, 0.17], ["Ga", 0.5, 0.3333, 0.17], ["Ga", 0.6667, 0.6667, 0.17], ["Ga", 0.8333, 1.0, 0.17], ["Ga", 0.6667, 0.1667, 0.17], ["Ga", 0.8333, 0.5, 0.17], ["Ga", 0.0, 0.8333, 0.17], ["Ga", 1.0, 0.3333, 0.17], ["N", 0.0, 0.5, 0.184], ["N", 0.1667, 0.8333, 0.184], ["N", 0.0, 0.0, 0.184], ["N", 0.1667, 0.3333, 0.184], ["N", 0.3333, 0.6667, 0.184], ["N", 0.3333, 0.1667, 0.184], ["N", 0.5, 0.5, 0.184], ["N", 0.6667, 0.8333, 0.184], ["N", 0.5, 0.0, 0.184], ["N", 0.6667, 0.3333, 0.184], ["N", 0.8333, 0.6667, 0.184], ["N", 0.8333, 0.1667, 0.184], ["Ga", 0.0, 0.5, 0.2267], ["Ga", 0.1667, 0.8333, 0.2267], ["Ga", 0.0, 0.0, 0.2267], ["Ga", 0.1667, 0.3333, 0.2267], ["Ga", 0.3333, 0.6667, 0.2267], ["Ga", 0.3333, 0.1667, 0.2267], ["Ga", 0.5, 0.5, 0.2267], ["Ga", 0.6667, 0.8333, 0.2267], ["Ga", 0.5, 0.0, 0.2267], ["Ga", 0.6667, 0.3333, 0.2267], ["Ga", 0.8333, 0.6667, 0.2267], ["Ga", 0.8333, 0.1667, 0.2267], ["N", 0.1667, 0.6667, 0.2407], ["N", 0.3333, 1.0, 0.2407], ["N", 0.1667, 0.1667, 0.2407], ["N", 0.3333, 0.5, 0.2407], ["N", 0.5, 0.8333, 0.2407], ["N", 0.5, 0.3333, 0.2407], ["N", 0.6667, 0.6667, 0.2407], ["N", 0.8333, 1.0, 0.2407], ["N", 0.6667, 0.1667, 0.2407], ["N", 0.8333, 0.5, 0.2407], ["N", 0.0, 0.8333, 0.2407], ["N", 1.0, 0.3333, 0.2407], ["H", 0.3333, 1.0, 0.2629], ["H", 0.1667, 0.1667, 0.2629], ["H", 0.3333, 0.5, 0.2629], ["H", 0.5, 0.8333, 0.2629], ["H", 0.6667, 0.6667, 0.2629], ["H", 0.6667, 0.1667, 0.2629], ["H", 0.8333, 0.5, 0.2629], ["H", 0.0, 0.8333, 0.2629], ["H", 1.0, 0.3333, 0.2629], ["O", 0.1396, 0.3956, 0.8268], ["Y", 0.0493, 0.8272, 0.8848], ["Y", 0.8575, 0.3788, 0.6839], ["O", 0.6627, 0.3437, 0.9607], ["Y", 0.6109, 0.489, 0.727], ["O", 0.1457, 0.4802, 0.8961], ["O", 0.0348, 0.9974, 0.961], ["O", 0.8097, 0.1909, 0.7675], ["O", 0.0964, 0.8807, 0.7536], ["O", 0.3196, 0.1584, 0.9598], ["O", 0.7043, 0.5431, 0.8438], ["O", 0.5547, 0.1675, 0.8085], ["O", 0.0584, 0.4318, 0.7681], ["O", 0.992, 0.18, 0.8944], ["O", 0.3268, 0.1628, 0.6531], ["Y", 0.557, 0.5688, 0.8691], ["O", 0.8208, 0.9842, 0.7279], ["O", 0.4683, 0.7787, 0.7263], ["Y", 0.476, 0.2897, 0.9199], ["O", 0.8, 0.8128, 0.8016], ["O", 0.4004, 0.5029, 0.7162], ["O", 0.9883, 0.5944, 0.8719], ["O", 0.3068, 0.3913, 0.785], ["Y", 0.9751, 0.3105, 0.9288], ["Y", 0.3151, 0.3305, 0.6821], ["O", 0.1465, 0.1232, 0.7062], ["O", 0.9757, 0.0048, 0.652], ["Y", 0.437, 0.782, 0.8326], ["Si", 0.734, 0.8903, 0.8189], ["Si", 0.1775, 0.0136, 0.9481], ["O", 0.9765, 0.7858, 0.6997], ["O", 0.4539, 0.9677, 0.858], ["Si", 0.5202, 0.2161, 0.7775], ["O", 0.6625, 0.8819, 0.6552], ["O", 0.8518, 0.3872, 0.8269], ["Y", 0.3402, 0.5246, 0.9308], ["O", 0.4988, 0.088, 0.9124], ["Si", 0.8266, 0.6798, 0.6842], ["O", 0.1941, 0.0043, 0.9139], ["Y", 0.4852, 0.1465, 0.6798], ["O", 0.3384, 0.6932, 0.9584], ["Si", 0.2889, 0.4855, 0.8103], ["O", 0.1565, 0.9344, 0.8491], ["O", 0.8513, 0.8257, 0.8972], ["Y", 0.055, 0.5379, 0.8113], ["Y", 0.9577, 0.1212, 0.6898], ["O", 0.5996, 0.3829, 0.7728], ["Y", 0.7607, 0.5815, 0.7974], ["O", 0.5454, 0.9884, 0.9642], ["Y", 0.2879, 0.5804, 0.7434], ["O", 0.836, 0.405, 0.9163], ["O", 0.1358, 0.3061, 0.6576], ["Y", 0.9799, 0.6553, 0.74], ["O", 0.8455, 0.0421, 0.8329], ["O", 0.5197, 0.0091, 0.6479], ["O", 0.7935, 0.5291, 0.6977], ["O", 0.3515, 0.3726, 0.8962], ["Si", 0.6832, 0.9908, 0.95], ["O", 0.3485, 0.17, 0.7845], ["O", 0.4065, 0.5482, 0.8357], ["O", 0.843, 0.4115, 0.7373], ["Y", 0.5147, 0.6874, 0.6837], ["Y", 0.8046, 0.9872, 0.8811], ["O", 0.2441, 0.2201, 0.8291], ["Si", 0.9216, 0.3288, 0.748], ["O", 0.947, 0.4557, 0.9638], ["O", 0.0196, 0.5255, 0.6558], ["O", 0.6507, 0.0744, 0.6955], ["O", 0.1481, 0.6258, 0.7206], ["Y", 0.7001, 0.6892, 0.9312], ["O", 0.2987, 0.9572, 0.6991], ["Y", 0.9196, 0.9097, 0.7582], ["O", 0.6983, 0.6897, 0.6986], ["Y", 0.7678, 0.4178, 0.8688], ["O", 0.3517, 0.6816, 0.6542], ["O", 0.9687, 0.6393, 0.7892], ["O", 0.8149, 0.1576, 0.6527], ["O", 0.641, 0.8042, 0.8484], ["Y", 0.3471, 0.0907, 0.8352], ["Si", 0.5494, 0.1054, 0.8784], ["Y", 0.27, 0.06, 0.7365], ["O", 0.7125, 0.1698, 0.8697], ["O", 0.6919, 0.8553, 0.9629], ["Si", 0.816, 0.461, 0.9475], ["O", 0.6491, 0.4914, 0.9052], ["Si", 0.1403, 0.6128, 0.8802], ["O", 0.4984, 0.5043, 0.9576], ["Y", 0.1269, 0.9642, 0.6716], ["O", 0.306, 0.6273, 0.7945], ["O", 0.6706, 0.3112, 0.6551], ["Y", 0.2082, 0.7192, 0.6778], ["Y", 0.7588, 0.1749, 0.8143], ["O", 0.9645, 0.2906, 0.7162], ["O", 0.8211, 0.1374, 0.961], ["O", 0.2009, 0.7438, 0.9025], ["Y", 0.1709, 0.3018, 0.8669], ["O", 0.5093, 0.2292, 0.87], ["O", 0.8391, 0.6944, 0.6501], ["Y", 0.3617, 0.8773, 0.9321], ["O", 0.1741, 0.8359, 0.6462], ["O", 0.6687, 0.9749, 0.9159], ["Si", 0.6613, 0.0261, 0.6622], ["O", 0.4536, 0.2748, 0.7115], ["O", 0.0939, 0.12, 0.7768], ["Si", 0.2323, 0.2221, 0.7933], ["O", 0.1539, 0.3588, 0.9579], ["O", 0.5015, 0.1058, 0.7525], ["O", 0.5244, 0.6725, 0.9067], ["O", 0.6207, 0.9185, 0.8006], ["O", 0.2003, 0.8843, 0.9617], ["O", 0.2257, 0.6584, 0.8497], ["Y", 0.6314, 0.9884, 0.7402], ["O", 0.7812, 0.6631, 0.7532], ["O", 0.8343, 0.6159, 0.9579], ["O", 0.4797, 0.5018, 0.6557]]}, "structure_after_r2scan": {"lattice_angstrom": [[9.567, 5.524, 0.0], [-9.567, 5.524, 0.0], [0.0, 0.0, 45.826]], "sites_fractional": [["Ga", 0.9989, 0.503, 0.6138], ["Ga", 0.1654, 0.8337, 0.6078], ["Ga", 0.9947, 0.0004, 0.6129], ["Ga", 0.1595, 0.3298, 0.6166], ["Ga", 0.3333, 0.6653, 0.6139], ["Ga", 0.3295, 0.1668, 0.6124], ["Ga", 0.4957, 0.4999, 0.6152], ["Ga", 0.6654, 0.8371, 0.6124], ["Ga", 0.4964, 0.9989, 0.6077], ["Ga", 0.664, 0.3299, 0.6138], ["Ga", 0.8306, 0.6679, 0.6107], ["Ga", 0.8325, 0.169, 0.6104], ["N", 0.1666, 0.6639, 0.598], ["N", 0.3331, 0.0043, 0.5965], ["N", 0.1628, 0.1672, 0.599], ["N", 0.3272, 0.4957, 0.6], ["N", 0.4974, 0.8302, 0.5977], ["N", 0.4993, 0.335, 0.5997], ["N", 0.6606, 0.668, 0.5991], ["N", 0.8299, 0.0007, 0.5979], ["N", 0.6664, 0.1673, 0.5968], ["N", 0.8305, 0.499, 0.5991], ["N", 0.9968, 0.8356, 0.5971], ["N", 0.9988, 0.3357, 0.5995], ["Ga", 0.1669, 0.665, 0.5557], ["Ga", 0.3335, 0.0017, 0.5546], ["Ga", 0.1662, 0.1674, 0.5565], ["Ga", 0.332, 0.4987, 0.5572], ["Ga", 0.4994, 0.8316, 0.5554], ["Ga", 0.5003, 0.3341, 0.5567], ["Ga", 0.6647, 0.6663, 0.5562], ["Ga", 0.8329, 0.9997, 0.5555], ["Ga", 0.6674, 0.1679, 0.555], ["Ga", 0.8331, 0.4993, 0.5563], ["Ga", 0.999, 0.8342, 0.5552], ["Ga", 0.0013, 0.3344, 0.5564], ["N", 0.0, 0.5, 0.5416], ["N", 0.1667, 0.8333, 0.5416], ["N", 0.0, 0.0, 0.5416], ["N", 0.1667, 0.3333, 0.5416], ["N", 0.3333, 0.6667, 0.5416], ["N", 0.3333, 0.1667, 0.5416], ["N", 0.5, 0.5, 0.5416], ["N", 0.6667, 0.8333, 0.5416], ["N", 0.5, 0.0, 0.5416], ["N", 0.6667, 0.3333, 0.5416], ["N", 0.8333, 0.6667, 0.5416], ["N", 0.8333, 0.1667, 0.5416], ["Ga", 0.0, 0.5, 0.4989], ["Ga", 0.1667, 0.8333, 0.4989], ["Ga", 0.0, 0.0, 0.4989], ["Ga", 0.1667, 0.3333, 0.4989], ["Ga", 0.3333, 0.6667, 0.4989], ["Ga", 0.3333, 0.1667, 0.4989], ["Ga", 0.5, 0.5, 0.4989], ["Ga", 0.6667, 0.8333, 0.4989], ["Ga", 0.5, 0.0, 0.4989], ["Ga", 0.6667, 0.3333, 0.4989], ["Ga", 0.8333, 0.6667, 0.4989], ["Ga", 0.8333, 0.1667, 0.4989], ["N", 0.1667, 0.6667, 0.4849], ["N", 0.3333, 1.0, 0.4849], ["N", 0.1667, 0.1667, 0.4849], ["N", 0.3333, 0.5, 0.4849], ["N", 0.5, 0.8333, 0.4849], ["N", 0.5, 0.3333, 0.4849], ["N", 0.6667, 0.6667, 0.4849], ["N", 0.8333, 1.0, 0.4849], ["N", 0.6667, 0.1667, 0.4849], ["N", 0.8333, 0.5, 0.4849], ["N", 0.0, 0.8333, 0.4849], ["N", 1.0, 0.3333, 0.4849], ["Ga", 0.1667, 0.6667, 0.4422], ["Ga", 0.3333, 1.0, 0.4422], ["Ga", 0.1667, 0.1667, 0.4422], ["Ga", 0.3333, 0.5, 0.4422], ["Ga", 0.5, 0.8333, 0.4422], ["Ga", 0.5, 0.3333, 0.4422], ["Ga", 0.6667, 0.6667, 0.4422], ["Ga", 0.8333, 1.0, 0.4422], ["Ga", 0.6667, 0.1667, 0.4422], ["Ga", 0.8333, 0.5, 0.4422], ["Ga", 0.0, 0.8333, 0.4422], ["Ga", 1.0, 0.3333, 0.4422], ["N", 0.0, 0.5, 0.4283], ["N", 0.1667, 0.8333, 0.4283], ["N", 0.0, 0.0, 0.4283], ["N", 0.1667, 0.3333, 0.4283], ["N", 0.3333, 0.6667, 0.4283], ["N", 0.3333, 0.1667, 0.4283], ["N", 0.5, 0.5, 0.4283], ["N", 0.6667, 0.8333, 0.4283], ["N", 0.5, 0.0, 0.4283], ["N", 0.6667, 0.3333, 0.4283], ["N", 0.8333, 0.6667, 0.4283], ["N", 0.8333, 0.1667, 0.4283], ["Ga", 0.0, 0.5, 0.3856], ["Ga", 0.1667, 0.8333, 0.3856], ["Ga", 0.0, 0.0, 0.3856], ["Ga", 0.1667, 0.3333, 0.3856], ["Ga", 0.3333, 0.6667, 0.3856], ["Ga", 0.3333, 0.1667, 0.3856], ["Ga", 0.5, 0.5, 0.3856], ["Ga", 0.6667, 0.8333, 0.3856], ["Ga", 0.5, 0.0, 0.3856], ["Ga", 0.6667, 0.3333, 0.3856], ["Ga", 0.8333, 0.6667, 0.3856], ["Ga", 0.8333, 0.1667, 0.3856], ["N", 0.1667, 0.6667, 0.3716], ["N", 0.3333, 1.0, 0.3716], ["N", 0.1667, 0.1667, 0.3716], ["N", 0.3333, 0.5, 0.3716], ["N", 0.5, 0.8333, 0.3716], ["N", 0.5, 0.3333, 0.3716], ["N", 0.6667, 0.6667, 0.3716], ["N", 0.8333, 1.0, 0.3716], ["N", 0.6667, 0.1667, 0.3716], ["N", 0.8333, 0.5, 0.3716], ["N", 0.0, 0.8333, 0.3716], ["N", 1.0, 0.3333, 0.3716], ["H", 0.3333, 1.0, 0.3493], ["H", 0.1667, 0.1667, 0.3493], ["H", 0.3333, 0.5, 0.3493], ["H", 0.5, 0.8333, 0.3493], ["H", 0.6667, 0.6667, 0.3493], ["H", 0.6667, 0.1667, 0.3493], ["H", 0.8333, 0.5, 0.3493], ["H", 0.0, 0.8333, 0.3493], ["H", 1.0, 0.3333, 0.3493], ["Ga", 0.0001, 0.4969, 0.0021], ["Ga", 0.1709, 0.8362, 0.0008], ["Ga", 0.0035, 0.0008, 0.9998], ["Ga", 0.1679, 0.336, 0.9971], ["Ga", 0.3366, 0.6704, 0.9978], ["Ga", 0.3351, 0.1684, 0.0002], ["Ga", 0.5006, 0.4988, 0.9973], ["Ga", 0.6705, 0.8324, 0.0027], ["Ga", 0.5076, 0.9994, 0.0029], ["Ga", 0.6657, 0.332, 0.0009], ["Ga", 0.8382, 0.6603, 0.9994], ["Ga", 0.8375, 0.1676, 0.0018], ["N", 0.1682, 0.6675, 0.0131], ["N", 0.3399, 0.0028, 0.0142], ["N", 0.169, 0.17, 0.0134], ["N", 0.3356, 0.5022, 0.0123], ["N", 0.5022, 0.8299, 0.0154], ["N", 0.5001, 0.3339, 0.0135], ["N", 0.6712, 0.6635, 0.0125], ["N", 0.8388, 0.0009, 0.0148], ["N", 0.6713, 0.1694, 0.0148], ["N", 0.8328, 0.4971, 0.0154], ["N", 0.0006, 0.8306, 0.0134], ["N", 0.0034, 0.3322, 0.0145], ["Ga", 0.1676, 0.667, 0.0563], ["Ga", 0.3343, 0.0009, 0.0569], ["Ga", 0.1669, 0.1681, 0.0561], ["Ga", 0.3334, 0.5002, 0.0553], ["Ga", 0.4993, 0.8318, 0.0573], ["Ga", 0.4997, 0.3338, 0.0563], ["Ga", 0.667, 0.6651, 0.0561], ["Ga", 0.8347, 0.0004, 0.0572], ["Ga", 0.6676, 0.1677, 0.0573], ["Ga", 0.8331, 0.4999, 0.0573], ["Ga", 0.9995, 0.8327, 0.0564], ["Ga", 0.0012, 0.333, 0.0569], ["N", 0.0, 0.5, 0.0706], ["N", 0.1667, 0.8333, 0.0706], ["N", 0.0, 0.0, 0.0706], ["N", 0.1667, 0.3333, 0.0706], ["N", 0.3333, 0.6667, 0.0706], ["N", 0.3333, 0.1667, 0.0706], ["N", 0.5, 0.5, 0.0706], ["N", 0.6667, 0.8333, 0.0706], ["N", 0.5, 0.0, 0.0706], ["N", 0.6667, 0.3333, 0.0706], ["N", 0.8333, 0.6667, 0.0706], ["N", 0.8333, 0.1667, 0.0706], ["Ga", 0.0, 0.5, 0.1133], ["Ga", 0.1667, 0.8333, 0.1133], ["Ga", 0.0, 0.0, 0.1133], ["Ga", 0.1667, 0.3333, 0.1133], ["Ga", 0.3333, 0.6667, 0.1133], ["Ga", 0.3333, 0.1667, 0.1133], ["Ga", 0.5, 0.5, 0.1133], ["Ga", 0.6667, 0.8333, 0.1133], ["Ga", 0.5, 0.0, 0.1133], ["Ga", 0.6667, 0.3333, 0.1133], ["Ga", 0.8333, 0.6667, 0.1133], ["Ga", 0.8333, 0.1667, 0.1133], ["N", 0.1667, 0.6667, 0.1273], ["N", 0.3333, 1.0, 0.1273], ["N", 0.1667, 0.1667, 0.1273], ["N", 0.3333, 0.5, 0.1273], ["N", 0.5, 0.8333, 0.1273], ["N", 0.5, 0.3333, 0.1273], ["N", 0.6667, 0.6667, 0.1273], ["N", 0.8333, 1.0, 0.1273], ["N", 0.6667, 0.1667, 0.1273], ["N", 0.8333, 0.5, 0.1273], ["N", 0.0, 0.8333, 0.1273], ["N", 1.0, 0.3333, 0.1273], ["Ga", 0.1667, 0.6667, 0.17], ["Ga", 0.3333, 1.0, 0.17], ["Ga", 0.1667, 0.1667, 0.17], ["Ga", 0.3333, 0.5, 0.17], ["Ga", 0.5, 0.8333, 0.17], ["Ga", 0.5, 0.3333, 0.17], ["Ga", 0.6667, 0.6667, 0.17], ["Ga", 0.8333, 1.0, 0.17], ["Ga", 0.6667, 0.1667, 0.17], ["Ga", 0.8333, 0.5, 0.17], ["Ga", 0.0, 0.8333, 0.17], ["Ga", 1.0, 0.3333, 0.17], ["N", 0.0, 0.5, 0.184], ["N", 0.1667, 0.8333, 0.184], ["N", 0.0, 0.0, 0.184], ["N", 0.1667, 0.3333, 0.184], ["N", 0.3333, 0.6667, 0.184], ["N", 0.3333, 0.1667, 0.184], ["N", 0.5, 0.5, 0.184], ["N", 0.6667, 0.8333, 0.184], ["N", 0.5, 0.0, 0.184], ["N", 0.6667, 0.3333, 0.184], ["N", 0.8333, 0.6667, 0.184], ["N", 0.8333, 0.1667, 0.184], ["Ga", 0.0, 0.5, 0.2267], ["Ga", 0.1667, 0.8333, 0.2267], ["Ga", 0.0, 0.0, 0.2267], ["Ga", 0.1667, 0.3333, 0.2267], ["Ga", 0.3333, 0.6667, 0.2267], ["Ga", 0.3333, 0.1667, 0.2267], ["Ga", 0.5, 0.5, 0.2267], ["Ga", 0.6667, 0.8333, 0.2267], ["Ga", 0.5, 0.0, 0.2267], ["Ga", 0.6667, 0.3333, 0.2267], ["Ga", 0.8333, 0.6667, 0.2267], ["Ga", 0.8333, 0.1667, 0.2267], ["N", 0.1667, 0.6667, 0.2407], ["N", 0.3333, 1.0, 0.2407], ["N", 0.1667, 0.1667, 0.2407], ["N", 0.3333, 0.5, 0.2407], ["N", 0.5, 0.8333, 0.2407], ["N", 0.5, 0.3333, 0.2407], ["N", 0.6667, 0.6667, 0.2407], ["N", 0.8333, 1.0, 0.2407], ["N", 0.6667, 0.1667, 0.2407], ["N", 0.8333, 0.5, 0.2407], ["N", 0.0, 0.8333, 0.2407], ["N", 1.0, 0.3333, 0.2407], ["H", 0.3333, 1.0, 0.2629], ["H", 0.1667, 0.1667, 0.2629], ["H", 0.3333, 0.5, 0.2629], ["H", 0.5, 0.8333, 0.2629], ["H", 0.6667, 0.6667, 0.2629], ["H", 0.6667, 0.1667, 0.2629], ["H", 0.8333, 0.5, 0.2629], ["H", 0.0, 0.8333, 0.2629], ["H", 1.0, 0.3333, 0.2629], ["O", 0.1324, 0.391, 0.8267], ["Y", 0.049, 0.8236, 0.8837], ["Y", 0.8415, 0.3661, 0.6831], ["O", 0.6684, 0.3468, 0.9601], ["Y", 0.609, 0.4835, 0.7279], ["O", 0.1501, 0.4813, 0.8968], ["O", 0.034, 0.9976, 0.9603], ["O", 0.8077, 0.1993, 0.7673], ["O", 0.086, 0.8828, 0.7477], ["O", 0.3193, 0.1575, 0.9591], ["O", 0.7062, 0.5469, 0.8439], ["O", 0.5512, 0.1578, 0.8093], ["O", 0.0533, 0.4436, 0.7679], ["O", 0.9949, 0.1839, 0.8935], ["O", 0.3207, 0.1573, 0.653], ["Y", 0.5596, 0.5716, 0.8693], ["O", 0.8223, 0.9851, 0.7278], ["O", 0.4807, 0.7784, 0.728], ["Y", 0.4827, 0.2967, 0.9208], ["O", 0.7923, 0.8054, 0.8013], ["O", 0.4015, 0.5015, 0.716], ["O", 0.994, 0.5897, 0.8693], ["O", 0.3013, 0.3843, 0.7863], ["Y", 0.9771, 0.3106, 0.9286], ["Y", 0.3147, 0.3292, 0.6815], ["O", 0.1454, 0.1255, 0.7056], ["O", 0.9787, 0.0031, 0.6527], ["Y", 0.4387, 0.786, 0.8328], ["Si", 0.7318, 0.888, 0.8186], ["Si", 0.1768, 0.0129, 0.9474], ["O", 0.9759, 0.7348, 0.6957], ["O", 0.4597, 0.9702, 0.8592], ["Si", 0.5172, 0.2102, 0.7788], ["O", 0.6599, 0.8788, 0.6549], ["O", 0.8405, 0.3946, 0.8239], ["Y", 0.3435, 0.525, 0.9313], ["O", 0.5023, 0.0907, 0.913], ["Si", 0.8149, 0.6572, 0.6828], ["O", 0.191, 0.0019, 0.913], ["Y", 0.4774, 0.1399, 0.6798], ["O", 0.3402, 0.6947, 0.958], ["Si", 0.2852, 0.481, 0.8114], ["O", 0.161, 0.9195, 0.8476], ["O", 0.851, 0.8245, 0.8958], ["Y", 0.0553, 0.5427, 0.8134], ["Y", 0.9591, 0.1244, 0.6895], ["O", 0.5991, 0.3768, 0.7738], ["Y", 0.7679, 0.5751, 0.7979], ["O", 0.5464, 0.9891, 0.9636], ["Y", 0.298, 0.5852, 0.7441], ["O", 0.8432, 0.4128, 0.9158], ["O", 0.1362, 0.3067, 0.6567], ["Y", 0.9956, 0.6577, 0.742], ["O", 0.8456, 0.0399, 0.8323], ["O", 0.5164, 0.0042, 0.6478], ["O", 0.7482, 0.4948, 0.6924], ["O", 0.3573, 0.3756, 0.8969], ["Si", 0.6855, 0.9932, 0.9498], ["O", 0.3468, 0.1667, 0.7863], ["O", 0.3979, 0.5334, 0.8375], ["O", 0.8425, 0.4192, 0.7352], ["Y", 0.5175, 0.6868, 0.6843], ["Y", 0.8097, 0.9906, 0.8806], ["O", 0.2349, 0.2099, 0.8306], ["Si", 0.9194, 0.3361, 0.7477], ["O", 0.953, 0.4598, 0.9634], ["O", 0.0037, 0.512, 0.6546], ["O", 0.6493, 0.0728, 0.6954], ["O", 0.1643, 0.6334, 0.721], ["Y", 0.7044, 0.6931, 0.9308], ["O", 0.2959, 0.9616, 0.7004], ["Y", 0.9116, 0.9026, 0.7584], ["O", 0.7059, 0.6922, 0.6992], ["Y", 0.7676, 0.4203, 0.8685], ["O", 0.347, 0.6768, 0.6545], ["O", 0.9849, 0.6568, 0.7908], ["O", 0.8124, 0.1534, 0.6523], ["O", 0.6379, 0.8023, 0.848], ["Y", 0.3493, 0.091, 0.8369], ["Si", 0.5559, 0.1092, 0.8793], ["Y", 0.2708, 0.071, 0.7368], ["O", 0.7183, 0.175, 0.8694], ["O", 0.6934, 0.8569, 0.9624], ["Si", 0.8222, 0.4655, 0.9473], ["O", 0.6547, 0.4964, 0.9049], ["Si", 0.1443, 0.6124, 0.8807], ["O", 0.5019, 0.5018, 0.9571], ["Y", 0.1165, 0.9491, 0.6748], ["O", 0.309, 0.6252, 0.7956], ["O", 0.6618, 0.2954, 0.653], ["Y", 0.1855, 0.6962, 0.6761], ["Y", 0.7608, 0.1778, 0.8142], ["O", 0.9605, 0.2922, 0.7163], ["O", 0.823, 0.1399, 0.9608], ["O", 0.1973, 0.7427, 0.9029], ["Y", 0.1781, 0.3099, 0.8675], ["O", 0.5161, 0.2335, 0.8705], ["O", 0.8286, 0.693, 0.6492], ["Y", 0.3617, 0.8785, 0.9318], ["O", 0.1794, 0.8406, 0.6466], ["O", 0.6763, 0.9813, 0.9155], ["Si", 0.6583, 0.0226, 0.6623], ["O", 0.4482, 0.2709, 0.7116], ["O", 0.0938, 0.1147, 0.7768], ["Si", 0.2274, 0.2151, 0.7949], ["O", 0.1555, 0.3571, 0.9575], ["O", 0.498, 0.1033, 0.753], ["O", 0.5266, 0.6751, 0.9071], ["O", 0.6218, 0.9195, 0.8], ["O", 0.1992, 0.8836, 0.961], ["O", 0.2345, 0.6574, 0.851], ["Y", 0.6338, 0.9899, 0.7407], ["O", 0.7886, 0.6561, 0.7534], ["O", 0.8383, 0.6194, 0.9575], ["O", 0.4798, 0.5027, 0.6551]]}, "definitions": "The barrier for holes is the channel's valence edge less the insulator's, and that for electrons is the insulator's conduction edge less the channel's. By our own rule, the glass's valence edge passes over one filled level for every 20 anions, which in oxides usually puts it 0.2 to 0.7 eV under the highest, and with nitrogen can put it further. Its conduction edge passes over up to as many empty levels that are spread over fewer than ten atoms.", "run_times": ["r²SCAN and HSE06 on the channel's crystal (4 atoms): 11 s on 16 vCPUs (Intel Xeon).", "melt, quench and vibrations of the glass with PET-MAD, 6 runs (106 atoms): 1,943 to 2,225 s each on 4 vCPUs (AMD EPYC).", "r²SCAN relaxation of the glass in the DFT code, 6 runs (106 atoms): 108 to 1,017 s each on 16 vCPUs (AMD EPYC, Intel Xeon).", "levels of the glass in the DFT code, once with HSE06 and twice with dielectric-dependent PBE0, 6 runs (106 atoms): 289 to 596 s each on 16 vCPUs (AMD EPYC, Intel Xeon).", "melt and quench of the insulator on the channel with PET-MAD, 10 runs (283 atoms): 672 to 2,338 s each on 16 vCPUs (AMD EPYC, Intel Xeon).", "r²SCAN relaxation of the stack in the DFT code, 10 runs (373 atoms): 312 to 608 s each on 16 vCPUs (AMD EPYC, Intel Xeon)."]}